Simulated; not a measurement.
{"formula": "Y4Ni3Al16", "space_group": "P4/mmm", "property": "Bader charges", "method": {"name": "r²SCAN, with Bader's analysis of the density", "program": "our DFT code", "known_error": "In our tests on over 100 crystals, our DFT code's and VASP's mean charges of an element differed by 0.01 e in the median, and by about 0.3 e at most, in perchlorates, where our DFT code's match a calculation with all the electrons."}, "notes": ["Sites are numbered by element in the order of the structure's list, and are given only where an element's atoms differ by 0.05 e or more.", "A Bader charge is not an oxidation state: in a salt it's usually smaller, and in an alloy it also counts how the atoms share the space.", "Our own script averages the atoms' charges, and gives any maximum of the density on a bond between two like atoms of a non-metal or metalloid to those atoms.", "Electrons between the atoms, as in an electride, count as an atom's unless the density has a maximum there."], "values": {"mean_charges_e": {"Y": 1.35, "Ni": -3.06, "Al": 0.24}, "charges_of_unlike_sites_e": {"Ni1": -2.87, "Ni2": -3.15, "Al1": -0.13, "Al2": -0.36, "Al3": -0.01, "Al4": 0.6}, "mean_basin_volumes_Å3": {"Y": 15.5, "Ni": 27.2, "Al": 16.1}}, "structure": {"cell": {"a": 6.025, "c": 11.059}, "sites": [["Y", "4i", 0, 0.5, 0.1911], ["Ni", "1a", 0, 0, 0], ["Ni", "2e", 0, 0.5, 0.5], ["Al", "2g", 0, 0, 0.2195], ["Al", "2h", 0.5, 0.5, 0.1975], ["Al", "4j", 0.2786, 0.2786, 0], ["Al", "8r", 0.2528, 0.2528, 0.3821]], "relaxed_in": "r²SCAN", "starting_structure": "a calculated one from the Alexandria database"}, "ground_state": {"method": "r²SCAN", "program": "our DFT code", "energy_above_hull_meV_per_atom": 35, "magnetic_order": "none"}, "run_times": {"this_property": ["Our DFT code, r²SCAN single point with Bader charges (23 atoms, 216 k-points): 19 s on 16 vCPUs (AMD EPYC)."]}}